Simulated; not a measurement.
{"title": "The residual resistivity of W2N (fcc metal with ordered N in half of its octahedral holes) with C on sites of N, 3.1 for each 100 of all its sites, which is 9% of its N sites", "composition, at.%": {"W": 66.7, "N": 30.2, "C": 3.1}, "the perfect crystal": "W2N (fcc metal with ordered N in half of its octahedral holes), I4_1/amd (141)", "series": ["The residual resistivity of W2N (fcc metal with ordered N in half of its octahedral holes) with C on sites of N", "The residual resistivity of W2N (fcc metal with ordered N in half of its octahedral holes) with defects, about 3 for each 100 of all the crystal's sites", "The residual resistivity of nitrides with C on sites of N, about 3 for each 100 of all the crystal's sites"], "method": "The Kubo–Greenwood formula, summed by our own script on the levels and velocities of plane-wave PAW DFT in VASP 6.6.1, in r²SCAN, PBEsol and LDA, all on structures that PBEsol relaxed at 520 eV on 2×2×2 k-points. Each method has one self-consistent run on each cell, on 8 other inequivalent k-points, at 400 eV, with a Gaussian smearing of 0.1 eV and the PBE PAW datasets C, N and W. The runs have no spin, and no moments were tried. A periodic cell conducts perfectly by itself, so each one's conductivity, as a mean over directions, was summed with an added scattering rate η of 0.1 to 0.5 eV (a Lorentzian's half width), and fitted to 1/(ρ + aη) + cη. The result is the cells' mean ρ, and the extrapolation is our own. The atoms are at rest, so it leaves out phonons, as well as grain boundaries, surfaces, spin–orbit coupling and localisation beyond the cell.", "structures found by": "Three supercells of different shapes each had 128 W and 64 N sites. In each, 6 random N atoms were replaced by C. Each cell was shaken and relaxed on the learned potential PET-MAD, and PBEsol then relaxed its atoms and its cell. The disorder is frozen in, and wasn't annealed. We didn't calculate whether the crystal would hold so much, or would hold it in this form, so a real film may instead have other defects, clusters or a second phase.", "our tests": "We compared about 680 of our results with about 3 defects for each 100 sites, in PBEsol, with the dilute limit by another method and program, which they needn't match exactly. In hosts with ample carriers, about 530 defects with no spin gave a median of 0.99 times that limit, with four fifths between 0.78 and 1.22 times, and all between 0.3 and 2.5. Another 70 weak scatterers, whose limit is under 5 µΩ·cm, gave 0.8 to 2.3 times, and 34 that were run with spin 0.2 to 1.9. In semimetals and other hosts with few carriers, 46 gave 0.1 to 3.3 times. That leaves out the cases that we call unresolved and ten whose guests lay in another place, and no larger amount was compared. The functionals share these errors, so their spread is no bound on them.", "lab check": "This method narrowly passed its lab check on crystals. r²SCAN (or PBEsol, for three with moments) was off by a factor of 1.32 on average, where our limit for passing is 1.35, against the measured residual resistivities of 21 crystals with 2 to 26% of vacancies or solutes. It gave 0.6 to 1.3 times the measured value, but 3.5 times for one nitride whose perfect crystal is unstable. It put in the right order all ten pairs that differ only in amount, and whose measured values differ by over 20%. None had interstitials or exchanged atoms, and none was of NiAl, TiN, Ru, Mo, Rh or Ir.", "doubts": ["The perfect crystal should give zero, but gives 2.6 µΩ·cm in r²SCAN, 2.8 µΩ·cm in PBEsol and 2.8 µΩ·cm in LDA, as the fit can take low transitions between a crystal's own bands for scattering. This value may be too high by about as much.", "Some of these results are doubtful; see the notes after them."], "the methods' range, as % of their mean": 3, "each element's rough share of the states at the Fermi level within the atoms' spheres, in r²SCAN, %": {"W": 93, "N": 7, "C": 0}, "the first cell": {"vectors, Å": [[-6.372, -10.623, -3.951], [10.624, -6.375, -3.954], [2.122, -6.373, 11.854]], "atoms, Å": [["C", 2.13, -12.75, -1.97], ["C", 6.36, -19.12, 3.94], ["C", -2.12, -14.87, 3.95], ["C", 0.01, -6.38, 1.99], ["C", 0.01, -12.75, 7.88], ["C", -2.13, -12.75, -1.97], ["N", 2.14, -14.86, -4.0], ["N", 2.1, -19.12, 3.95], ["N", 2.11, -17.0, 5.93], ["N", 4.25, -17.0, -0.01], ["N", 4.25, -14.87, 1.97], ["N", 6.38, -14.87, -3.95], ["N", 6.38, -12.75, -1.99], ["N", 6.36, -17.0, 5.97], ["N", -4.25, -12.75, 0.03], ["N", 6.38, -17.0, -1.99], ["N", -2.12, -10.64, -4.0], ["N", -2.12, -8.48, -1.92], ["N", -2.13, -12.75, 5.92], ["N", 0.0, -12.75, 0.04], ["N", 0.0, -10.65, 1.97], ["N", 2.14, -10.63, -3.98], ["N", 2.12, -8.47, -1.99], ["N", 2.15, -14.87, 3.96], ["N", 2.11, -12.75, 5.9], ["N", 4.25, -12.75, 0.04], ["N", 4.25, -10.64, 1.99], ["N", 6.38, -10.63, -3.95], ["N", 6.36, -8.5, -1.99], ["N", 6.38, -14.85, 3.94], ["N", 6.37, -12.75, 5.93], ["N", 8.51, -12.74, 0.05], ["N", 8.49, -10.64, 1.99], ["N", -2.12, -10.6, 3.96], ["N", 8.49, -14.88, 1.98], ["N", -0.01, -8.5, -0.03], ["N", 0.0, -10.62, 9.93], ["N", 2.12, -10.62, 3.94], ["N", 2.12, -8.5, 5.93], ["N", 4.25, -8.5, 0.0], ["N", 4.27, -6.4, 1.96], ["N", 4.28, -12.76, 7.9], ["N", 2.12, -4.24, -1.96], ["N", 6.37, -10.61, 3.92], ["N", 6.37, -8.5, 5.91], ["N", 8.5, -8.49, 0.0], ["N", 2.14, -17.03, -1.97], ["N", 8.52, -12.75, 7.91], ["N", 6.37, -4.25, -1.98], ["N", 10.6, -10.61, 3.95], ["N", 4.25, -19.12, 1.94], ["N", 0.0, -4.26, -0.04], ["N", -0.03, -2.1, 1.97], ["N", 0.0, -8.48, 7.91], ["N", 10.62, -12.74, 5.94], ["N", 2.13, -6.37, 3.97], ["N", 2.12, -4.25, 5.9], ["N", 4.25, -4.25, -0.05], ["N", 4.23, -8.52, 7.89], ["N", -2.12, -16.99, 5.97], ["N", 0.0, -16.99, 0.0], ["N", 0.0, -14.88, 1.93], ["N", 0.02, -0.03, 0.0], ["N", 4.24, -14.86, -5.89], ["W", 2.13, -14.86, -1.9], ["W", 4.26, -14.88, -3.79], ["W", 4.26, -14.88, -0.13], ["W", 2.12, -14.89, 1.86], ["W", 2.13, -19.12, 6.05], ["W", 4.25, -19.11, 4.03], ["W", 2.11, -12.75, -4.07], ["W", 0.0, -12.75, -2.06], ["W", 4.25, -16.99, 2.1], ["W", 6.38, -16.97, 0.12], ["W", 6.36, -17.01, 3.87], ["W", 4.24, -16.99, 5.77], ["W", 6.38, -14.87, -1.85], ["W", -2.12, -8.52, 0.17], ["W", -2.12, -8.5, 3.83], ["W", 6.38, -14.89, 1.84], ["W", 4.27, -12.75, -5.81], ["W", -2.13, -12.74, 8.01], ["W", 6.37, -12.75, -4.09], ["W", 4.24, -12.75, -2.05], ["W", -4.26, -12.74, 2.12], ["W", -2.13, -12.76, 0.12], ["W", -2.12, -12.76, 3.83], ["W", 6.37, -19.13, 1.85], ["W", -2.13, -10.64, -1.9], ["W", 0.0, -10.62, -3.82], ["W", 0.01, -10.61, -0.13], ["W", -2.12, -10.64, 1.86], ["W", -2.14, -14.87, 6.05], ["W", -0.01, -14.88, 4.03], ["W", 0.02, -14.86, 7.83], ["W", -4.25, -8.49, -2.1], ["W", 0.0, -12.75, 2.13], ["W", 2.12, -12.74, 0.12], ["W", 2.13, -12.75, 3.81], ["W", 0.0, -12.73, 5.79], ["W", 2.13, -10.64, -1.88], ["W", 4.26, -10.62, -3.79], ["W", 4.24, -10.62, -0.12], ["W", 2.12, -10.64, 1.84], ["W", 2.13, -14.88, 6.06], ["W", 4.26, -14.85, 4.08], ["W", 4.25, -14.88, 7.76], ["W", 0.01, -8.48, -2.13], ["W", 4.25, -12.74, 2.13], ["W", 6.38, -12.76, 0.11], ["W", 6.37, -12.74, 3.84], ["W", 4.24, -12.75, 5.81], ["W", 6.38, -10.63, -1.84], ["W", 8.5, -10.61, -3.79], ["W", 8.5, -10.61, -0.12], ["W", 6.37, -10.63, 1.82], ["W", 6.38, -14.88, 6.04], ["W", 8.5, -14.85, 4.09], ["W", 6.38, -8.51, -4.09], ["W", 4.25, -8.48, -2.1], ["W", 8.5, -12.75, 2.14], ["W", 0.0, -6.38, 4.08], ["W", 10.61, -12.74, 3.84], ["W", 8.5, -12.75, 5.81], ["W", -2.12, -10.62, 6.06], ["W", -0.01, -10.6, 4.08], ["W", 0.01, -10.64, 7.82], ["W", 8.5, -17.0, 5.8], ["W", 0.0, -8.48, 2.07], ["W", 2.12, -8.52, 0.11], ["W", 2.13, -8.5, 3.83], ["W", 0.0, -8.51, 5.81], ["W", -2.14, -6.37, -1.87], ["W", 2.12, -12.75, 7.99], ["W", 0.02, -6.37, -0.11], ["W", 8.52, -12.75, -2.05], ["W", 2.11, -10.62, 6.05], ["W", 4.24, -10.61, 4.09], ["W", 4.25, -10.63, 7.78], ["W", 2.13, -10.62, 9.72], ["W", 4.26, -8.51, 2.1], ["W", 6.38, -8.51, 0.11], ["W", 6.37, -8.5, 3.81], ["W", 4.25, -8.49, 5.79], ["W", 2.12, -6.37, -1.85], ["W", 6.38, -12.74, 8.03], ["W", 4.24, -6.36, -0.13], ["W", 2.12, -6.38, 1.87], ["W", 6.37, -10.63, 6.03], ["W", 8.5, -10.62, 4.09], ["W", 8.49, -10.62, 7.77], ["W", 4.25, -4.24, -2.14], ["W", 8.5, -8.51, 2.1], ["W", 10.63, -8.52, 0.12], ["W", 4.25, -19.13, -0.15], ["W", 2.13, -19.11, 1.85], ["W", 6.38, -6.37, -1.84], ["W", 10.63, -12.75, 8.03], ["W", 8.49, -6.36, -0.12], ["W", 6.38, -6.4, 1.84], ["W", 10.64, -10.62, 6.05], ["W", -4.24, -14.87, 4.05], ["W", 6.37, -21.23, 3.86], ["W", 2.12, -14.88, -6.09], ["W", 0.0, -4.27, 2.06], ["W", 2.12, -4.26, 0.14], ["W", 2.13, -4.25, 3.8], ["W", 10.63, -10.63, 1.85], ["W", 10.63, -14.88, 6.05], ["W", 2.12, -8.5, 8.03], ["W", 0.01, -2.13, -0.12], ["W", 8.49, -8.49, -2.1], ["W", 2.12, -6.38, 6.07], ["W", 4.25, -6.37, 4.06], ["W", 4.25, -6.36, 7.82], ["W", 2.12, -6.36, 9.75], ["W", 4.25, -4.24, 2.05], ["W", 0.01, -14.88, -3.82], ["W", 0.0, -14.88, -0.17], ["W", -2.12, -14.89, 1.85], ["W", 4.25, -8.49, 9.99], ["W", 6.36, -8.5, 8.01], ["W", -2.12, -12.75, -4.07], ["W", -4.24, -12.74, -2.06], ["W", 0.0, -17.0, 2.1], ["W", 2.12, -16.98, 0.13], ["W", 2.11, -17.0, 3.82], ["W", 0.0, -17.01, 5.76], ["W", 4.24, -16.99, -5.81], ["W", -4.25, -10.62, -3.79], ["W", -4.24, -10.61, -0.14], ["W", 4.26, -17.03, -2.11]]}, "notes_on_the_results": {"doubts": ["In r²SCAN, PBEsol and LDA a higher range of η moves the value by over 20%.", "In our other runs this crystal has imaginary harmonic phonons in PBEsol, though those hadn't converged with their meshes, and the perfect supercell's atoms moved little here. "]}, "run_times": ["relaxations with the learned potential PET-MAD, and not DFT, 4 runs (192 atoms): 15 to 22 s each on 4 vCPUs (Intel Xeon).", "PBEsol relaxation, in VASP, 4 runs (192 atoms): 2,531 to 3,509 s each on 32 vCPUs (AMD EPYC, Intel Xeon).", "r²SCAN single point with optical matrix elements, in VASP, 6 runs (192 atoms): 1,267 to 3,055 s each on 32 vCPUs (AMD EPYC).", "PBEsol single point with optical matrix elements, in VASP, 6 runs (192 atoms): 1,005 to 1,844 s each on 32 vCPUs (AMD EPYC, Intel Xeon).", "LDA single point with optical matrix elements, in VASP, 6 runs (192 atoms): 734 to 1,587 s each on 32 vCPUs (AMD EPYC, Intel Xeon)."]}